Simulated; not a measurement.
{"formula": "SrY2In2", "space_group": "P4/mbm", "property": "relaxed structure and formation energy", "method": {"name": "r²SCAN", "program": "dft", "known_error": "On alloys and other crystals with few anions or none in our tests, it missed measured formation enthalpies by 0.05 eV per atom and volumes by 1.5% on average. Its competing phases and elements may have used any of our builds. Put on one zero, their energies agreed within 0.13 meV per atom in nine of ten, but about one magnetic run in fifty ended in another state."}, "notes": ["A learned potential took the relaxation's first steps, and DFT finished it. No distortion of lower symmetry was looked for, except any that an order of spins or orbitals brings, so the crystal may be unstable against one.", "The hull is built from a list of measured and predicted phases of these elements, in the same method. Most of those were relaxed by a learned potential and then loosely by DFT, which in a few left the potential's cell as it was.", "In our tests the cohesive energies of 22 transition metals missed by 0.4 eV per atom on average, and a compound carries its elements' errors in proportion.", "The states at the Fermi level are averaged over about 0.1 eV.", "The formation energy is relative to fcc Sr (ferromagnetic in r²SCAN, unlike the real metal; the moments lower that metal by about 8 meV per Sr atom), hcp Y (ferromagnetic in r²SCAN, unlike the real metal; the moments lower that metal by about 40 meV per Y atom) and tetragonal In.", "Our list of phases has no other structure of this formula, so none was compared."], "caution": "Some of these results are doubtful; see the notes after them.", "values": {"formation_energy_eV_per_atom": -0.445, "energy_above_hull_meV_per_atom": 110, "cohesive_energy_eV_per_atom": 3.41, "band_gap_eV": 0.0, "states_at_fermi_level_per_eV_per_atom": 0.75, "unenhanced_sommerfeld_coefficient_mJ_per_K2_per_mol_of_atoms": 1.76, "density_g_per_cm3": 5.46, "volume_Å3_per_atom": 30.14, "magnetic_order": "ferromagnetic", "kind_of_order_is_decided_in_this_method": false, "net_moment_μB_per_formula_unit": 0.51, "dimensions_of_bonding": 3, "is_polar": false, "nearest_neighbours_Å": {"Y–In": 3.17, "Sr–Sr": 3.48}, "neighbours": {"Sr": "2 Sr at 3.48 Å, 4 Y at 3.68 Å and 8 In at 3.86 Å", "Y": "6 In (2 at 3.17 and 4 at 3.31 Å), 3 Y (1 at 3.30 and 2 at 3.48 Å) and 2 Sr at 3.68 Å", "In": "6 Y (2 at 3.17 and 4 at 3.31 Å), 2 In at 3.48 Å and 4 Sr at 3.86 Å"}, "lowest_mixture_of_other_formulas": [{"formula": "Y3In2", "space_group": "I4/mcm", "share_of_atoms": 0.667, "formation_energy_eV_per_atom": -0.592, "structure_is_by_analogy": true}, {"formula": "Sr3In2", "space_group": "C2/c", "share_of_atoms": 0.333, "formation_energy_eV_per_atom": -0.484, "structure_is_by_analogy": true}], "energy_above_that_mixture_meV_per_atom": 110}, "structure": {"cell": {"a": 9.307, "c": 3.479}, "sites": [["Sr", "2a", 0, 0, 0], ["Y", "4g", 0.1255, 0.6255, 0], ["In", "4h", 0.3268, 0.8268, 0.5]], "relaxed_in": "r²SCAN", "before_relaxation": {"source": "a calculated one from the Alexandria database", "space_group": "P4/mbm", "cell": {"a": 9.312, "c": 3.515}, "sites": [["Sr", "2a", 0, 0, 0], ["Y", "4g", 0.1258, 0.6258, 0], ["In", "4h", 0.3263, 0.8263, 0.5]]}}, "notes_on_the_results": {"notes": ["The magnetic order is undecided, since the lowest states are too close to rank with confidence. DFT often gives a metal weak moments that the real one lacks, so this one's may not be real."]}, "run_times": {"relaxation_and_ground_state": ["The learned potential PET-MAD, first guess at the structure, which DFT may not use (10 atoms): 9 s on 4 vCPUs (AMD EPYC).", "r²SCAN single point, 8 runs (10 atoms): from 11 s (108 k-points, light settings) to 84 s (108 k-points, spin-polarised, light settings) on 4 vCPUs (Intel Xeon), summing to 4.3 min.", "r²SCAN single point, 4 runs (spin-polarised): from 6 s (20 atoms, 54 k-points, light settings) to 22 s (10 atoms, 288 k-points) on 16 vCPUs, summing to 54 s.", "r²SCAN relaxation, 2 runs (10 atoms, 4 steps): 9 s (288 k-points) and 16 s (126 k-points, spin-polarised) on 16 vCPUs.", "r²SCAN single point with band energies (10 atoms, 288 k-points, bands at 102 k-points, spin-polarised): 23 s on 16 vCPUs (Intel Xeon).", "Together these used 45 vCPU-minutes."]}}